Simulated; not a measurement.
{"formula": "Hg2ZnSe3", "space_group": "Cc", "property": "electric field gradients and quadrupole couplings", "method": {"name": "r²SCAN+rVV10", "program": "dft", "known_error": "These runs use's own PAW data, which differ from the ground state's."}, "notes": ["The gradients are for atoms at rest. Vzz is the tensor's principal value of largest size. A coupling is the size of eQVzz/h, for the isotope's tabulated quadrupole moment Q (Stone, IAEA, INDC(NDS)-0833, 2021). A site's number counts its element's sites in the structure's order.", "Spin–orbit coupling is left out, which can move the gradients at and beside Hg. In our tests it moved some heavy elements' by next to nothing, and Bi's in Bi₂Se₃ by over half."], "caution": "Some of these results are doubtful; see the notes after them.", "structure": {"cell": {"a": 7.29, "b": 12.711, "c": 7.276, "beta": 109.05}, "sites": [["Hg", "4a", 0, 0.0847, 0], ["Hg", "4a", 0.0058, 0.2569, 0.5009], ["Zn", "4a", 0.0007, 0.4203, -0.0008], ["Se", "4a", 0.1147, 0.4287, 0.3566], ["Se", "4a", 0.1213, 0.2623, 0.8863], ["Se", "4a", 0.1468, 0.0852, 0.3861]], "relaxed_in": "r²SCAN+rVV10", "starting_structure": "a calculated one from the Alexandria database"}, "values": {"sites": {"Hg1": {"Vzz_1e21_V_per_m2": 5.33, "asymmetry": 0.2, "Vzz_axis": "at 61° to its shortest bond (to Se)", "isotope": "201Hg", "quadrupole_coupling_size_MHz": 49.9, "highest_NQR_line_MHz": 25.1}, "Hg2": {"Vzz_1e21_V_per_m2": -2.68, "asymmetry": 0.74, "Vzz_axis": "at 24° to its shortest bond (to Se)", "isotope": "201Hg", "quadrupole_coupling_size_MHz": 25.1, "highest_NQR_line_MHz": 13.7}, "Zn": {"Vzz_1e21_V_per_m2": -0.52, "asymmetry": 0.15, "isotope": "67Zn", "quadrupole_coupling_size_MHz": 1.54, "highest_NQR_line_MHz": 0.459}, "Se1": {"Vzz_1e21_V_per_m2": -4.72, "asymmetry": 0.42}, "Se2": {"Vzz_1e21_V_per_m2": -2.69, "asymmetry": 0.82}, "Se3": {"Vzz_1e21_V_per_m2": -3.35, "asymmetry": 0.82}}}, "ground_state": {"method": "r²SCAN+rVV10", "program": "dft", "energy_above_hull_meV_per_atom": 23, "magnetic_order": "none"}, "notes_on_the_results": {"notes": ["At Zn, Se1, Se2 and Se3, a coarser mesh of k-points may change the gradient by up to a quarter, or by 0.04 × 10²¹ V/m² where it is small.", "We haven't compared a gradient at Hg1 and Hg2 with measurement, so the known error doesn't cover it.", "Where the asymmetry is near 1, Vzz's sign and axis say little.", "The remaining notes are on the crystal's structure and ground state.", "The ground state's bands, in r²SCAN+rVV10, touch or overlap only slightly, and that functional can close a real gap."]}, "run_times": {"this_property": ["r²SCAN+rVV10 single point with electric field gradients (12 atoms, 600 k-points): 1.8 min on 16 vCPUs (Intel Xeon).", "r²SCAN+rVV10 single point with electric field gradients on a coarser k-mesh as a check (12 atoms, 288 k-points): 2.4 min on 4 vCPUs (Intel Xeon).", "Together these used 38 vCPU-minutes."]}}